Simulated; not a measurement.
{"formula": "FeO(OH)", "space_group": "Pmn2_1", "property": "lattice thermal conductivity", "of": {"temperature_K": 300}, "method": {"name": "the phonons' Boltzmann equation with three-phonon, four-phonon and isotope scattering but none by spins, and wave-like tunnelling between branches, on forces from r²SCAN+U", "program": "The DFT code, phono3py 4.13 and FourPhonon 1.3, with our own scripts for the force constants", "known_error": "In our test of r²SCAN near 300 K on 44 crystals that are bonded in three dimensions, it lay typically 13% above single crystals' measured values and 50% above polycrystals', and one in ten was off by a factor of 2. None of those was a metal or a magnet, or held hydrogen."}, "notes": ["The conductivity is a mean over directions, for the perfect lattice as it is at 0 K, whether or not that survives to this temperature.", "The force constants were fitted to the forces in 178 randomly displaced supercells, with Born charges found by perturbation theory with PBEsol+U, on the crystal as relaxed in that, with a U of 3.5 eV on Fe.", "The forces are those of the antiferromagnetic state that was calculated, at 0 K. Heat that the spins carry is left out, and so is their scattering of phonons. That scattering would lower the lattice's part, above all where the spins are disordered. In our test at 300 K, MnF₂, MnO and MnTe, and NiO and Fe₂O₃ with a U, came out at 0.7 to 1.4 times their measured conductivities, but Cr₂O₃ at 3.4 times.", "The strongest bonds set the cubic forces' share, which says little of a loosely held atom.", "The carriers' medians are weighted by the heat that each mode carries, and that of the free path needn't be the product of the other two. These medians follow whichever modes still carry the heat, so more scattering can raise them.", "Branches are counted from the lowest at each wavevector.", "The phonons' mesh has 1,215 wavevectors, and a listed mode's share of the heat is that of all its equivalent wavevectors together. The modes nearest Γ also stand for the longer waves that the mesh misses, so their shares, and those of the lowest frequencies, depend on the mesh.", "Tunnelling between branches is in the conductivity, and is left out of the shares of the heat and of the medians.", "The grains' walls are taken to scatter every phonon. The values by axis within one grain include tunnelling.", "The crystal is taken as perfectly ordered, and any mixing of its elements on one kind of site, as in a solid solution, would usually lower the conductivity, and greatly if their masses differ widely.", "Hydrogen's zero-point motion is large, and its effect on the force constants is left out. In our test, r²SCAN gave LiH 1.5 times its measured conductivity, and NaH 3 times a pressed pellet's.", "An element's sites are numbered in the order in which the structure lists them.", "The heat capacity and the diffusivity too are the vibrations' alone.", "Wavevectors q are in the reciprocal axes of the conventional cell.", "The remaining notes are on the crystal's structure and ground state.", "The measured crystal that matches it was made under high pressure, and may be only metastable at normal pressure.", "A real form can lie above another if it is made at high pressure or temperature. DFT can also misrank two forms, as r²SCAN puts rutile above anatase, and hcp Co above bcc.", "In our tests on oxides, the gap in r²SCAN with a U missed measured ones by 0.5 eV on average, and was about as often too wide as too narrow.", "r²SCAN+U can choose the wrong magnetic order, or give one to a crystal that really has none."], "values": {"conductivity_W_per_m_K": 13, "conductivity_by_axis_W_per_m_K": {"a": 17, "b": 10, "c": 12}, "isotopically_pure_conductivity_W_per_m_K": 13, "conductivity_in_100_nm_grains_W_per_m_K": 8.8, "conductivity_by_axis_within_one_100_nm_grain_W_per_m_K": {"a": 12, "b": 6.5, "c": 8.1}, "frequency_below_which_heat_is_carried_in_100_nm_grains_cm-1": {"50%": 135, "90%": 288}, "percent_of_heat_by_the_lowest_three_branches_in_100_nm_grains": 71, "lattice_thermal_diffusivity_mm2_per_s": 4.4, "isochoric_heat_capacity_MJ_per_m3_K": 3.04, "heat_carriers": {"median_free_path_nm": 32, "median_speed_km_per_s": 4.0, "median_lifetime_ps": 6.8, "percent_of_heat_capacity_that_carries_half_the_heat": 1.2}, "frequency_below_which_heat_is_carried_cm-1": {"50%": 103, "90%": 249}, "percent_of_heat_by_frequency_cm-1": {"0 to 50": 17, "50 to 100": 31, "100 to 150": 24, "150 to 200": 12, "200 to 250": 6, "250 to 300": 4, "300 to 350": 2, "over 350": 4}, "percent_of_heat_by_branch": {"1": 29, "2": 24, "3": 27, "4": 8, "5": 4, "6": 2, "7 to 24": 7}, "modes_that_carry_the_most_heat": [{"branch": 3, "at": "q = (1/15, 0, 0)", "equivalent_wavevectors": 2, "frequency_cm-1": 60, "speed_km_per_s": 8.0, "lifetime_ps": 51, "percent_of_heat": 4.4}, {"branch": 2, "at": "q = (0, 1/9, 1/9)", "equivalent_wavevectors": 4, "frequency_cm-1": 48, "speed_km_per_s": 4.2, "lifetime_ps": 57, "percent_of_heat": 2.5}, {"branch": 1, "at": "q = (1/15, 1/9, 1/9)", "equivalent_wavevectors": 8, "frequency_cm-1": 55, "speed_km_per_s": 4.0, "lifetime_ps": 34, "percent_of_heat": 2.4}, {"branch": 3, "at": "q = (0, 0, 1/9)", "equivalent_wavevectors": 2, "frequency_cm-1": 61, "speed_km_per_s": 8.0, "lifetime_ps": 26, "percent_of_heat": 2.2}, {"branch": 1, "at": "q = (0, 0, 1/9)", "equivalent_wavevectors": 2, "frequency_cm-1": 31, "speed_km_per_s": 4.1, "lifetime_ps": 98, "percent_of_heat": 2.2}, {"branch": 1, "at": "q = (1/15, 0, 0)", "equivalent_wavevectors": 2, "frequency_cm-1": 29, "speed_km_per_s": 3.9, "lifetime_ps": 100, "percent_of_heat": 2.1}, {"branch": 3, "at": "q = (1/15, 0, 1/9)", "equivalent_wavevectors": 4, "frequency_cm-1": 80, "speed_km_per_s": 7.4, "lifetime_ps": 15, "percent_of_heat": 2.0}, {"branch": 1, "at": "q = (1/15, 1/9, 0)", "equivalent_wavevectors": 4, "frequency_cm-1": 49, "speed_km_per_s": 4.3, "lifetime_ps": 36, "percent_of_heat": 1.7}], "heat_capacity_weighted_anharmonic_linewidth_percent_of_frequency": 1.5, "cubic_forces_at_classical_thermal_displacements_percent_of_harmonic": 18, "four_phonon_percent_of_heat_carrying_phonons_scattering": 4, "tunnelling_percent_of_conductivity": 2}, "measured": ["Measured on FeOOH (goethite, Pnma): thermal conductivity 2.91 W/(m K) (polycrystal, 298 K)."], "structure": {"cell": {"a": 3.011, "b": 4.457, "c": 4.967}, "sites": [["Fe", "2a", 0, 0.2197, 0], ["O", "2a", 0, 0.0068, 0.3399], ["O", "2a", 0, 0.4955, 0.6447], ["H", "2a", 0, 0.3199, 0.5202]], "relaxed_in": "r²SCAN+U (U = 2.5 eV on Fe)", "starting_structure": "a measured one from the Crystallography Open Database"}, "ground_state": {"method": "r²SCAN+U", "program": "dft", "energy_above_hull_meV_per_atom": 6, "magnetic_order": "antiferromagnetic"}, "notes_on_the_results": {"notes": ["The conductivity would be 5% higher without four-phonon scattering, and 1% lower in the relaxation-time approximation.", "Our own correction for the longest sound waves, which phono3py's mesh samples poorly, gives 13% of the conductivity.", "By the fitted force constants, the lowest optical mode at Γ is 155 cm⁻¹, moving the atoms mostly along a, with 89% of its kinetic energy on Fe and 10% on O; and the lowest mode of the waves that double the cell, at q = (0, 1/2, 0), is 116 cm⁻¹, moving the atoms mostly along a, with 82% of its kinetic energy on Fe and 18% on O (15% on O1). A mode can be low because its atoms are heavy, so these shares needn't show which atom is held most loosely.", "A separate calculation of its harmonic spectrum, by frozen waves, found no imaginary mode at its own wavevectors.", "The remaining notes are on the crystal's structure and ground state.", "The crystal lies 6 meV per atom above another structure of this formula, a measured one (COD 2211652) in space group Pnma."]}, "run_times": {"this_property": ["Drawing of randomly displaced supercells: 2 s on 4 vCPUs (AMD EPYC).", "r²SCAN+U single point, 104 runs (spin-polarised): from 10 s (24 atoms, 18 k-points) to 26 s (40 atoms, 8 k-points) on 4 vCPUs, summing to 28 min.", "r²SCAN+U single point, 78 runs (spin-polarised): from 5 s (40 atoms, 12 k-points) to 14 s (40 atoms, 18 k-points) on 16 vCPUs, summing to 11 min.", "PBEsol+U single point, 2 runs (8 atoms, spin-polarised): 7 s (144 k-points) and 14 s (540 k-points) on 4 vCPUs (AMD EPYC).", "PBEsol+U relaxation (8 atoms, 144 k-points, spin-polarised, 7 steps): 16 s on 4 vCPUs (AMD EPYC).", "PBEsol+U single point with band energies (8 atoms, 540 k-points, bands at 252 k-points, spin-polarised): 8 s on 16 vCPUs (AMD EPYC).", "PBEsol+U single point with band energies (8 atoms, 540 k-points, bands at 62 k-points, spin-polarised): 19 s on 4 vCPUs (AMD EPYC).", "PBEsol+U DFPT permittivity and Born charges with their ground state (8 atoms, 224 k-points, further k-points of its own for the field's response, spin-polarised): 21 s on 16 vCPUs (AMD EPYC).", "phono3py and FourPhonon, phonon Boltzmann transport with three-phonon scattering and randomly sampled four-phonon processes, after a fit of force constants to given forces (8 atoms, 1,215 three-phonon q-points): 4.7 min on 16 vCPUs (AMD EPYC).", "Together these used 6.1 vCPU-hours."]}}